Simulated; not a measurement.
{"material": "amorphous B₂Sr₂O₅ on 4H-SiC", "family": "amorphous insulators on GaN and silicon carbide", "design": {"channel": "4H-SiC", "host": "Sr", "guest": "B", "share": 0.5, "nitrogen": 0}, "what": "one cell of amorphous B₂Sr₂O₅", "formula": "Sr26B26O65", "method": "Quenched from the melt with the learned potential PET-MAD, which also gave the vibrations, and relaxed with its cell in r²SCAN (our DFT code). The gap with vibrations is from one snapshot, so its difference from the gap at rest is noisy. A gap is at Γ. It passes over one filled level for every 20 anions, and up to as many empty ones that are spread over fewer than ten atoms. The optical permittivity is from r²SCAN in VASP.", "check_against_measurements": {"summary": "Barriers for holes were compared with 18 photoemission values from three groups, mostly of simple oxides on GaN. A change of insulator within one group's values was 0.63 eV off, against 1.03 eV for predicting no change, but among the metal oxides alone it was hardly better than predicting no change. Barriers for electrons failed the same check (1.6 eV off, no better than no change), and oxynitrides, the interface's own dipole and the other properties are unchecked.", "properties": {"barrier for holes": {"bar": "missed, with an error in a change of 0.63 eV, where 0.5 was allowed and predicting no change gives 1.03", "least_change_taken_as_resolved": "0.65 eV"}}, "failed": {"barrier for electrons": "an error in a change of 1.63 eV, against a bar of 0.50 and 1.60 for predicting no change"}}, "known_limit": "Against 12 measured cases on GaN and SiC, ten of this method's conduction edges were within about 0.8 eV, as often high as low. MgO's was about 3 eV too low, and that of an oxide of Al and Ti 1.5 eV too high. So a change in the barrier for electrons between insulators was no better than predicting none.", "caveats": ["By our own rule, a cell is partly crystallised if its cations' strongest Bragg peak is over half a perfect crystal's. Glassy ones have 0.15 to 0.4 of it, and some lie between.", "The hybrid's gaps of these glasses can miss those of real films by about 2 eV either way. Silica's is 9.9 eV against a measured 8.9 (Afanas'ev and Stesmans, 2000), and MgO's barriers on GaN are 2.3 eV for holes and 0.1 for electrons, against a measured 1.2 and 2.8 (Supardan and colleagues, 2019)."], "quench_ps": 14.7, "partly_crystallised": false, "density_g_cm3": 3.531, "optical_permittivity_zz": 2.605, "gap_ev": {"r2scan": 4.196, "hse06": 5.312, "dielectric_dependent_pbe0": 7.343, "dielectric_dependent_pbe0_with_vibrations": 6.618}, "cations": {"B": {"anions_around": 3.0, "median_bond_angstrom": 1.376}, "Sr": {"anions_around": 6.923, "median_bond_angstrom": 2.569}}, "largest_force_left_ev_angstrom": 0.026, "structure_from_learned_potential": {"lattice_angstrom": [[11.971, 0.0, 0.0], [0.0, 11.971, 0.0], [0.0, 0.0, 11.971]], "sites_fractional": [["O", 0.4553, 0.6896, 0.9036], ["O", 0.9404, 0.3727, 0.353], ["O", 0.1371, 0.382, 0.368], ["Sr", 0.746, 0.9916, 0.7204], ["B", 0.7565, 0.1929, 0.139], ["O", 0.2993, 0.1094, 0.5868], ["O", 0.5112, 0.2052, 0.0819], ["B", 0.0422, 0.3434, 0.3128], ["Sr", 0.9506, 0.3667, 0.0539], ["B", 0.7212, 0.7771, 0.2124], ["O", 0.9295, 0.1575, 0.9994], ["B", 0.66, 0.7241, 0.4165], ["B", 0.005, 0.7007, 0.4671], ["O", 0.3697, 0.5777, 0.5387], ["B", 0.3128, 0.5182, 0.6283], ["O", 0.8618, 0.8324, 0.7723], ["B", 0.8697, 0.8361, 0.1671], ["Sr", 0.6291, 0.3921, 0.08], ["B", 0.7317, 0.4433, 0.5549], ["B", 0.9767, 0.4591, 0.8006], ["O", 0.9935, 0.5551, 0.763], ["O", 0.2007, 0.5144, 0.6177], ["O", 0.2025, 0.0245, 0.8023], ["O", 0.9424, 0.1881, 0.5221], ["B", 0.2255, 0.2917, 0.9535], ["Sr", 0.7183, 0.3271, 0.7604], ["O", 0.642, 0.5367, 0.2336], ["O", 0.2872, 0.9609, 0.3213], ["O", 0.3629, 0.7301, 0.6634], ["O", 0.5753, 0.8652, 0.7389], ["O", 0.2088, 0.9676, 0.1361], ["B", 0.1401, 0.9488, 0.7467], ["O", 0.5801, 0.2146, 0.6613], ["Sr", 0.7845, 0.7579, 0.9479], ["Sr", 0.3936, 0.4863, 0.9134], ["O", 0.1672, 0.2021, 0.9884], ["Sr", 0.5459, 0.6436, 0.7099], ["Sr", 0.5265, 0.485, 0.4317], ["O", 0.5107, 0.9745, 0.4802], ["O", 0.9649, 0.8755, 0.1311], ["O", 0.4755, 0.9734, 0.8756], ["O", 0.1573, 0.2354, 0.6527], ["O", 0.1787, 0.3988, 0.9877], ["O", 0.3622, 0.2239, 0.2282], ["Sr", 0.3111, 0.0408, 0.9715], ["B", 0.4366, 0.2129, 0.1546], ["Sr", 0.1486, 0.8934, 0.4633], ["O", 0.9797, 0.0465, 0.3819], ["O", 0.8426, 0.7372, 0.2266], ["O", 0.5589, 0.6929, 0.4513], ["O", 0.2096, 0.5911, 0.9316], ["Sr", 0.3862, 0.9359, 0.6791], ["Sr", 0.6033, 0.008, 0.0799], ["B", 0.3789, 0.7573, 0.9284], ["Sr", 0.8448, 0.6486, 0.6463], ["O", 0.9718, 0.784, 0.5395], ["Sr", 0.1941, 0.5759, 0.4093], ["O", 0.0552, 0.2821, 0.2152], ["Sr", 0.1239, 0.766, 0.0562], ["O", 0.3501, 0.5267, 0.2868], ["O", 0.7359, 0.1107, 0.2114], ["B", 0.3007, 0.9685, 0.2067], ["B", 0.5938, 0.6263, 0.1865], ["O", 0.7331, 0.1737, 0.0199], ["B", 0.552, 0.2251, 0.5518], ["O", 0.4094, 0.9755, 0.1651], ["O", 0.9854, 0.5892, 0.4915], ["O", 0.787, 0.2986, 0.1674], ["O", 0.4247, 0.4617, 0.1141], ["O", 0.4702, 0.2936, 0.5119], ["O", 0.0625, 0.729, 0.3715], ["O", 0.1214, 0.0965, 0.5082], ["Sr", 0.0252, 0.3821, 0.5536], ["O", 0.6627, 0.913, 0.9109], ["B", 0.6089, 0.0312, 0.4909], ["B", 0.9682, 0.8541, 0.8057], ["B", 0.1587, 0.5175, 0.0002], ["Sr", 0.365, 0.2729, 0.6981], ["O", 0.7597, 0.6977, 0.4615], ["O", 0.646, 0.4964, 0.6097], ["B", 0.8272, 0.1575, 0.9495], ["Sr", 0.7949, 0.2268, 0.3807], ["O", 0.7203, 0.6153, 0.8275], ["B", 0.3487, 0.696, 0.5572], ["O", 0.781, 0.481, 0.9661], ["B", 0.4153, 0.5403, 0.196], ["O", 0.0205, 0.9529, 0.7654], ["O", 0.8119, 0.1517, 0.8367], ["O", 0.6005, 0.1513, 0.47], ["B", 0.1911, 0.1493, 0.5876], ["Sr", 0.8475, 0.8873, 0.4118], ["O", 0.0938, 0.5432, 0.0891], ["B", 0.7024, 0.5225, 0.8929], ["O", 0.3242, 0.2891, 0.899], ["O", 0.7609, 0.8797, 0.1521], ["Sr", 0.3869, 0.1229, 0.4067], ["O", 0.7193, 0.4126, 0.4443], ["O", 0.4786, 0.6411, 0.1861], ["Sr", 0.0367, 0.0805, 0.165], ["O", 0.3073, 0.7552, 0.4708], ["Sr", 0.4499, 0.8264, 0.339], ["O", 0.6652, 0.7985, 0.3176], ["Sr", 0.2355, 0.3792, 0.1914], ["O", 0.7111, 0.9913, 0.5161], ["B", 0.0086, 0.114, 0.4713], ["O", 0.3776, 0.4784, 0.7112], ["Sr", 0.0404, 0.1589, 0.8193], ["B", 0.5679, 0.913, 0.8438], ["O", 0.1807, 0.8745, 0.6727], ["O", 0.2966, 0.8195, 0.9503], ["O", 0.0242, 0.787, 0.8787], ["Sr", 0.1633, 0.6824, 0.7509], ["O", 0.6551, 0.7123, 0.1369], ["O", 0.6019, 0.4624, 0.8825], ["O", 0.8287, 0.4213, 0.6142], ["O", 0.9646, 0.3598, 0.8339], ["Sr", 0.8398, 0.5462, 0.3396]]}, "structure_after_r2scan": {"lattice_angstrom": [[11.742, -0.087, 0.03], [-0.087, 11.701, 0.105], [0.03, 0.105, 12.322]], "sites_fractional": [["O", 0.4305, 0.6921, 0.8689], ["O", 0.9267, 0.3945, 0.2846], ["O", 0.1185, 0.3811, 0.3558], ["Sr", 0.7579, 0.9872, 0.7336], ["B", 0.7058, 0.1828, 0.1146], ["O", 0.267, 0.0998, 0.5555], ["O", 0.478, 0.16, 0.0436], ["B", 0.0325, 0.3448, 0.2887], ["Sr", 0.9406, 0.3756, 0.073], ["B", 0.716, 0.8026, 0.2469], ["O", 0.9287, 0.1623, 0.9973], ["B", 0.6674, 0.7287, 0.4443], ["B", 0.0195, 0.7034, 0.4676], ["O", 0.3663, 0.5753, 0.5352], ["B", 0.3193, 0.4995, 0.6179], ["O", 0.894, 0.8424, 0.7669], ["B", 0.8587, 0.8431, 0.1699], ["Sr", 0.6214, 0.4257, 0.0902], ["B", 0.7326, 0.4409, 0.556], ["B", 0.0098, 0.4653, 0.8073], ["O", 0.0413, 0.5503, 0.7506], ["O", 0.2266, 0.4401, 0.5874], ["O", 0.243, 0.0548, 0.7948], ["O", 0.9296, 0.2172, 0.4737], ["B", 0.2011, 0.3058, 0.9665], ["Sr", 0.6943, 0.3271, 0.7539], ["O", 0.6369, 0.5613, 0.2415], ["O", 0.2902, 0.9686, 0.3212], ["O", 0.3814, 0.7462, 0.6373], ["O", 0.5879, 0.8615, 0.7442], ["O", 0.2045, 0.9589, 0.1427], ["B", 0.1738, 0.9695, 0.7574], ["O", 0.5438, 0.1944, 0.673], ["Sr", 0.8422, 0.7317, 0.9454], ["Sr", 0.3874, 0.4885, 0.9106], ["O", 0.1833, 0.2019, 0.0147], ["Sr", 0.5506, 0.6383, 0.6996], ["Sr", 0.5255, 0.4795, 0.4319], ["O", 0.5167, 0.9825, 0.4893], ["O", 0.9447, 0.8634, 0.1035], ["O", 0.4837, 0.886, 0.9091], ["O", 0.1168, 0.2076, 0.637], ["O", 0.1642, 0.4013, 0.03], ["O", 0.4332, 0.22, 0.2267], ["Sr", 0.3176, 0.0391, 0.9845], ["B", 0.4992, 0.1759, 0.1488], ["Sr", 0.171, 0.8948, 0.4751], ["O", 0.9408, 0.0652, 0.3473], ["O", 0.8263, 0.7418, 0.2269], ["O", 0.5623, 0.6888, 0.464], ["O", 0.2128, 0.5876, 0.9535], ["Sr", 0.4081, 0.9516, 0.6696], ["Sr", 0.592, 0.9559, 0.075], ["B", 0.399, 0.7947, 0.9059], ["Sr", 0.8766, 0.6484, 0.6553], ["O", 0.9969, 0.7862, 0.5429], ["Sr", 0.1999, 0.5652, 0.4009], ["O", 0.0562, 0.263, 0.2131], ["Sr", 0.138, 0.7679, 0.0562], ["O", 0.3535, 0.4964, 0.2885], ["O", 0.6163, 0.1433, 0.1834], ["B", 0.2989, 0.9569, 0.2101], ["B", 0.5759, 0.6511, 0.2076], ["O", 0.7302, 0.1213, 0.0231], ["B", 0.5367, 0.2228, 0.5656], ["O", 0.4065, 0.9417, 0.1664], ["O", 0.0004, 0.5884, 0.4927], ["O", 0.7582, 0.2809, 0.1406], ["O", 0.4178, 0.4689, 0.1075], ["O", 0.4575, 0.2922, 0.5205], ["O", 0.063, 0.7347, 0.3681], ["O", 0.0842, 0.0865, 0.4809], ["Sr", 0.0243, 0.3804, 0.5482], ["O", 0.6861, 0.8729, 0.914], ["B", 0.6169, 0.0408, 0.5071], ["B", 0.9985, 0.8609, 0.8104], ["B", 0.1422, 0.5226, 0.0154], ["Sr", 0.318, 0.2683, 0.6859], ["O", 0.7657, 0.7005, 0.493], ["O", 0.6318, 0.4656, 0.6082], ["B", 0.8257, 0.1475, 0.9513], ["Sr", 0.7779, 0.2463, 0.3532], ["O", 0.7382, 0.6073, 0.8128], ["B", 0.3581, 0.6974, 0.5426], ["O", 0.7703, 0.5303, 0.9911], ["B", 0.4072, 0.5332, 0.1972], ["O", 0.0567, 0.9681, 0.794], ["O", 0.8048, 0.1562, 0.8429], ["O", 0.6086, 0.1639, 0.489], ["B", 0.1559, 0.1347, 0.5618], ["Sr", 0.8586, 0.8954, 0.4354], ["O", 0.0525, 0.5622, 0.0716], ["B", 0.7072, 0.5338, 0.8963], ["O", 0.2456, 0.3235, 0.8667], ["O", 0.7639, 0.9117, 0.1962], ["Sr", 0.3968, 0.1307, 0.4003], ["O", 0.7316, 0.4251, 0.4444], ["O", 0.4585, 0.6454, 0.1967], ["Sr", 0.0284, 0.0717, 0.1559], ["O", 0.3136, 0.7482, 0.4532], ["Sr", 0.4611, 0.8344, 0.3427], ["O", 0.6814, 0.8158, 0.3576], ["Sr", 0.2585, 0.3273, 0.198], ["O", 0.7179, 0.9987, 0.5375], ["B", 0.9824, 0.1273, 0.4326], ["O", 0.3738, 0.4927, 0.7138], ["Sr", 0.0566, 0.1763, 0.8325], ["B", 0.5902, 0.8664, 0.8537], ["O", 0.2048, 0.8887, 0.687], ["O", 0.2925, 0.8277, 0.9305], ["O", 0.0445, 0.7816, 0.8783], ["Sr", 0.2167, 0.6965, 0.7805], ["O", 0.6203, 0.7607, 0.1844], ["O", 0.6112, 0.461, 0.8881], ["O", 0.8287, 0.4267, 0.6189], ["O", 0.9744, 0.3778, 0.8588], ["Sr", 0.8504, 0.568, 0.343]]}, "run_times": ["r²SCAN and HSE06 on the channel's crystal in our DFT code (8 atoms): 8 s on 16 vCPUs (Intel Xeon).", "melt, quench and vibrations of the glass with PET-MAD, 6 runs (117 atoms): 2,378 to 2,568 s each on 4 vCPUs (AMD EPYC).", "r²SCAN relaxation of the glass in our DFT code, 6 runs (117 atoms): 240 to 799 s each on 16 vCPUs (AMD EPYC, Intel Xeon).", "levels of the glass in our DFT code, once with HSE06 and twice with dielectric-dependent PBE0, 6 runs (117 atoms): 255 to 711 s each on 16 vCPUs (AMD EPYC, Intel Xeon).", "melt and quench of the insulator on the channel with PET-MAD, 10 runs (288 atoms): 840 to 2,467 s each on 16 vCPUs (AMD EPYC, Intel Xeon).", "r²SCAN relaxation of the stack in our DFT code, 10 runs (384 atoms): 297 to 663 s each on 16 vCPUs (AMD EPYC, Intel Xeon)."]}